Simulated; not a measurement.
{"formula": "La3Zn2In", "space_group": "P4/mmm", "property": "optical response and colour of a metal", "method": {"name": "r²SCAN", "program": "dft", "known_error": "In our tests on 21 metals, its reflectance near 633 nm missed the measured one by 4 percentage points in the median, but by 19 to 28 in copper, TiN and AuAl₂, and in an earlier test by 38 in VN."}, "notes": ["The spectrum is that of independent particles, without local fields or spin–orbit coupling. The free electrons' damping isn't calculated, but taken as 0.1 eV. The transitions between bands are smeared by 0.1 eV, and their lifetimes, which would smooth peaks and dips, are left out.", "A reflectance is a flat surface's at normal incidence, and the colour is that of its mirror reflection in daylight. They and ε are means over polarisations. The film is free-standing and has that mean ε, and the sunlight is AM1.5G. The sphere is far smaller than the wavelength, and a value for a range is a mean over photon energy. The dip is the lowest clear local minimum from 390 to 750 nm, and its place is only rough.", "These are the figures of the magnetic order that is given, and can change much with that order. The plasma energy and colour can be far off if the moments are false. r²SCAN misplaces the f levels of La, so the transitions from or to them are unreliable.", "The lowest plasmon is taken as the first energy at which ε₁ rises through zero with an ε₂ under 2, or under 5 if that zero is sharp. The strongest peak of energy loss can lie far higher. Over 8 eV ε₁ often grazes zero, so the plasmon can be many eV wide, and another zero could have counted. Its energy hasn't been tested against measurement."], "caution": "The crystal's structure or ground state is in some doubt; see the notes after the results.", "structure": {"cell": {"a": 3.771, "c": 11.781}, "sites": [["La", "1a", 0, 0, 0], ["La", "2g", 0, 0, 0.3149], ["Zn", "2h", 0.5, 0.5, 0.1542], ["In", "1d", 0.5, 0.5, 0.5]], "relaxed_in": "r²SCAN", "starting_structure": "a calculated one from the Alexandria database"}, "values": {"unscreened_plasma_energy_of_free_electrons_eV": 3.59, "least_unscreened_plasma_energy_over_polarisations_eV": 3.47, "polarisation_of_plasmon_and_onset": "none, as they are those of the mean ε", "lowest_plasmon_eV": 11.66, "interband_onset_eV": null, "reflectance_percent": {"450 nm": 60, "550 nm": 63, "633 nm": 57, "650 nm": 57}, "permittivity_at_633_nm": {"ε1": -2.6, "ε2": 22}, "dip_in_reflectance": {"wavelength_nm": 640, "reflectance_percent": 57}, "interband_ε2": {"0.5 eV": 46, "0.75 eV": 31, "1 eV": 31, "1.25 eV": 35, "1.5 eV": 30, "2 eV": 22, "3 eV": 9.3, "5 eV": 6.4}, "plasmonic_quality_−ε1/ε2_at_633_nm": 0.12, "colour_CIELAB": {"L*": 83, "a*": -6, "b*": 1, "C*": 6}, "sunlight_absorbed_by_an_opaque_piece_percent": 39, "daylight_through_a_10_nm_film_percent": 20, "width_of_hyperbolic_range_eV": 0.0, "absorption_of_a_small_sphere_in_water_um2_per_um3": {"400 to 700 nm": 18, "700 to 1350 nm": 4.7}, "mean_interband_ε2_from_800_to_2500_nm": 33}, "ground_state": {"method": "r²SCAN", "program": "dft", "energy_above_hull_meV_per_atom": 21, "magnetic_order": "ferromagnetic", "kind_of_order_is_decided_in_this_method": false}, "notes_on_the_results": {"notes": ["The free electrons' plasma energy is 3.59 eV (3.5 across c and 3.8 along c). The mean ε₁ first rises through zero at 0.86 eV, but with an ε₂ of 31 that is too damped to count as a plasmon. The lowest zero that is sharp, or has little loss, is the plasmon at 11.66 eV.", "Up to 8 eV, the mean ε₂ of the transitions between bands has a local peak of 7.0 at 4.8 eV. It is already over 1 at 0.3 eV, the lowest energy that is looked at, so no onset is given. A clear window, in which it stays under 1 just above the plasmon, is looked for only where the plasmon lies under 5 eV.", "The absorption of a small sphere of it in water has no strong, clear peak between 0.5 and 5 eV, but rises to 78 μm² per μm³ by 5 eV. The sphere's plasmon needs ε₁ near −3.5 and a small ε₂.", "From 4.39 eV to 4.63 eV, ε₁ is negative for one polarisation and positive for another. But to count as hyperbolic it has to be larger in size than ε₂ in both, and no such range is 0.05 eV wide. Within that stretch it comes nearest at 4.52 eV, where ε is −1.3 + 5.2i across c and 0.44 + 6.7i along c.", "The remaining notes are on the crystal's structure and ground state.", "The magnetic order is undecided, since the lowest states are too close to rank with confidence. DFT often gives a metal weak moments that the real one lacks, so this one's may not be real."]}, "run_times": {"this_property": ["r²SCAN single point with independent-particle optics (6 atoms, 486 k-points, 120 bands, k·p interpolation between the k-points, spin-polarised): 91 s on 4 vCPUs (AMD EPYC)."]}}